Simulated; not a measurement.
{"formula": "C30H28N2S16", "space_group": "P-1", "property": "Bader charges", "method": {"name": "r²SCAN+rVV10, with Bader's analysis of the density", "program": "our DFT code", "known_error": "In our tests on over 100 crystals, our DFT code's and VASP's mean charges of an element differed by 0.01 e in the median, and by about 0.3 e at most, in perchlorates, where our DFT code's match a calculation with all the electrons."}, "notes": ["Sites are numbered by element in the order of the structure's list, and are given only where an element's atoms differ by 0.05 e or more.", "A Bader charge is not an oxidation state: in a salt it's usually smaller, and in an alloy it also counts how the atoms share the space.", "Our own script averages the atoms' charges, and gives any maximum of the density on a bond between two like atoms of a non-metal or metalloid to those atoms."], "caution": "The crystal's structure or ground state is in some doubt; see the notes after the results.", "values": {"mean_charges_e": {"C": -0.08, "H": 0.07, "N": -1.29, "S": 0.2}, "charges_of_unlike_sites_e": {"C1": -0.04, "C2": 0.54, "C3": -0.08, "C4": 0.0, "C5": -0.15, "C6": -0.27, "C7": -0.28, "C8": -0.31, "C9": -0.04, "C10": 0.56, "C11": -0.28, "C12": -0.32, "C13": -0.15, "C14": -0.27, "C15": -0.14, "S1": 0.25, "S2": 0.2, "S3": 0.22, "S4": 0.15, "S5": 0.21, "S6": 0.15, "S7": 0.19, "S8": 0.24}, "mean_basin_volumes_Å3": {"C": 10.1, "H": 6.6, "N": 16.6, "S": 24.7}}, "structure": {"cell": {"a": 7.406, "b": 7.677, "c": 17.17, "alpha": 89.41, "beta": 80.83, "gamma": 73.08}, "sites": [["C", "2i", -0.0038, 0.2908, 0.0579], ["C", "2i", 0.0517, 0.4015, 0.9996], ["C", "2i", 0.0509, 0.9895, 0.1211], ["C", "2i", 0.0987, 0.1072, 0.0565], ["C", "2i", 0.0998, 0.6935, 0.459], ["C", "2i", 0.1042, 0.2198, 0.2295], ["C", "2i", 0.1442, 0.4715, 0.7209], ["C", "2i", 0.1973, 0.3472, 0.2115], ["C", "2i", 0.2528, 0.0417, 0.9958], ["C", "2i", 0.2967, 0.1611, 0.9398], ["C", "2i", 0.3076, 0.3345, 0.7011], ["C", "2i", 0.3509, 0.8485, 0.3657], ["C", "2i", 0.4249, 0.5087, 0.1115], ["C", "2i", 0.4482, 0.9739, 0.3512], ["C", "2i", 0.5059, 0.7802, 0.5435], ["H", "2i", 0.0434, 0.2706, 0.5061], ["H", "2i", 0.0999, 0.9655, 0.8524], ["H", "2i", 0.0888, 0.8464, 0.1021], ["H", "2i", 0.1234, 0.6501, 0.8956], ["H", "2i", 0.1144, 0.5874, 0.4147], ["H", "2i", 0.2036, 0.6486, 0.4989], ["H", "2i", 0.3386, 0.9, 0.9919], ["H", "2i", 0.3159, 0.5393, 0.0734], ["H", "2i", 0.3549, 0.8528, 0.5622], ["H", "2i", 0.4154, 0.1123, 0.8915], ["H", "2i", 0.4033, 0.6212, 0.1536], ["H", "2i", 0.4336, 0.5142, 0.9237], ["H", "2i", 0.4386, 0.1669, 0.5114], ["H", "2i", 0.4783, 0.3644, 0.4649], ["N", "2i", 0.1999, 0.3376, 0.9411], ["S", "2i", 0.0763, 0.5704, 0.247], ["S", "2i", 0.1158, 0.9034, 0.4136], ["S", "2i", 0.1279, 0.7037, 0.7149], ["S", "2i", 0.1934, 0.9915, 0.1998], ["S", "2i", 0.3203, 0.1028, 0.705], ["S", "2i", 0.3578, 0.2039, 0.3792], ["S", "2i", 0.4305, 0.2992, 0.1615], ["S", "2i", 0.4692, 0.6264, 0.3281]], "relaxed_in": "r²SCAN+rVV10", "starting_structure": "a measured one from the Crystallography Open Database"}, "ground_state": {"method": "r²SCAN+rVV10", "program": "our DFT code", "energy_above_hull_meV_per_atom": 217, "magnetic_order": "none"}, "notes_on_the_results": {"notes": ["The remaining notes are on the crystal's structure and ground state.", "In our tests on crystals of molecules, so narrow a gap in r²SCAN+rVV10 was typically 25 to 40% narrower than HSE06's, which may itself be too narrow."]}, "run_times": {"this_property": ["Our DFT code, r²SCAN+rVV10 single point with Bader charges (76 atoms, 50 k-points): 94 s on 16 vCPUs (Intel Xeon)."]}}